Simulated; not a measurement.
{"formula": "NaAgMnBr4", "space_group": "Imma", "property": "refractive index and optical absorption", "method": {"name": "r²SCAN+U+rVV10 by independent particles, moved to HSE06's gap, without excitons, local fields, phonons or spin–orbit coupling", "program": "dft", "known_error": "We have no test on magnets, and in our tests on 54 other crystals with direct gaps over 1.2 eV, it missed the refractive index measured below the gap by 3% on average."}, "notes": ["In a magnet one shift for all transitions is crude, and those within an ion's own shell, which colour many such crystals, are missing.", "The onsets share the error of HSE06's gap. We have no test on such magnets, and in our tests on 44 magnetic insulators of 3d metals HSE06 missed the measured gap by 0.7 eV on average.", "The remaining notes are on the crystal's structure and ground state.", "In our tests on five chlorides and bromides, the gap in r²SCAN with a U was up to 1.5 eV too narrow.", "r²SCAN+U+rVV10 can choose the wrong magnetic order, or give one to a crystal that really has none."], "structure": {"cell": {"a": 8.194, "b": 8.202, "c": 11.54}, "sites": [["Na", "4c", 0.25, 0.25, 0.25], ["Ag", "4a", 0, 0, 0], ["Mn", "4e", 0, 0.25, 0.6263], ["Br", "8h", 0, -0.0007, 0.7529], ["Br", "8i", 0.2457, 0.25, 0.9979]], "relaxed_in": "r²SCAN+U+rVV10 (U = 1.7 eV on Mn)", "starting_structure": "a calculated one from the Alexandria database"}, "values": {"refractive_index_at_long_wavelengths": 1.87, "electronic_permittivity": 3.5, "refractive_index_at_589_nm": 1.92, "refractive_index_at_589_nm_by_polarisation": {"along a": 1.93, "along b": 1.91, "along c": 1.92}, "birefringence_at_long_wavelengths": 0.016, "birefringence_at_589_nm": 0.021, "abbe_number": 26, "onset_of_direct_absorption_at_1_per_μm_eV": 4.23, "onset_above_band_gap_eV": 0.67, "onset_of_direct_absorption_at_10_per_μm_eV": 4.76, "direct_absorption_at_589_nm_per_μm": 0, "efficiency_of_an_ideal_solar_cell_0.5_μm_thick_by_direct_absorption_percent": 0.1}, "ground_state": {"method": "r²SCAN+U+rVV10", "program": "dft", "energy_above_hull_meV_per_atom": 49, "magnetic_order": "antiferromagnetic"}, "notes_on_the_results": {"notes": ["Every transition is moved up by 0.83 eV, which makes the least direct gap 3.57 eV, as in HSE06. That is also its band gap, to within 0.02 eV.", "The transition across r²SCAN+U+rVV10's least direct gap is forbidden or nearly so: its Kane energy 2|p|²/m is under 0.01 eV. The first transition at that point whose mean Kane energy is 1 eV or more lies 0.89 eV higher.", "Direct absorption that is under 1 per μm, but can still matter in a thick piece, begins at the least direct gap of 3.57 eV.", "The polarisations' onsets lie close together: their spread, from where one reaches 1 per μm to where all do, is 0.06 eV.", "Up to 11 eV, the mean ε₂, smoothed by 0.1 eV, has 5 peaks, of which the lowest in energy and the most prominent are 1.9 at 5.2 eV, 3.0 at 6.4 eV, 3.9 at 7.3 eV and 5.1 at 10.5 eV."]}, "run_times": {"this_property": ["HSE06 single point with band energies (28 atoms, 8 k-points, bands at 4 k-points, spin-polarised): 49 s on 32 vCPUs (Intel Xeon).", "r²SCAN+U+rVV10 single point with independent-particle optics (28 atoms, 64 k-points, 300 bands, k·p interpolation between the k-points, spin-polarised): 8.7 min on 16 vCPUs (Intel Xeon).", "r²SCAN+U+rVV10 single point with independent-particle optics (28 atoms, 64 k-points, 1 k-point for the optics, 79 empty bands, spin-polarised): 95 s on 16 vCPUs (Intel Xeon).", "Together these used 3.2 vCPU-hours."]}}